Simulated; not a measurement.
{"formula": "Y3Ir2", "space_group": "R-3c", "property": "Mössbauer parameters", "of": {"nucleus": "193Ir"}, "method": {"name": "r²SCAN", "program": "dft", "known_error": "These runs use's own PAW data, which differ from the ground state's."}, "notes": ["Spin–orbit coupling is left out, which can move the gradients at and beside Ir. In our tests it moved some heavy elements' by next to nothing, and Bi's in Bi₂Se₃ by over half."], "caution": "The crystal's structure or ground state is in some doubt; see the notes after the results.", "values": {"sites": {"Ir": {"isomer_shift_mm_per_s": 2.85, "quadrupole_splitting_mm_per_s": -2.89, "Vzz_1e21_V_per_m2": -18.7, "asymmetry": 0, "Vzz_axis": "along c (towards a neighbouring Ir)"}}}, "structure": {"cell": {"a": 6.905, "c": 18.78}, "sites": [["Y", "18e", 0.3464, 0, 0.25], ["Ir", "12c", 0, 0, 0.172]], "relaxed_in": "r²SCAN", "starting_structure": "a guess, made by putting other elements into a known structure and scaling its cell"}, "ground_state": {"method": "r²SCAN", "program": "dft", "energy_above_hull_meV_per_atom": 113, "magnetic_order": "none"}, "notes_on_the_results": {"notes": ["The parameters are for atoms at rest. Velocities are for the γ ray of 73 keV. The splitting has the sign of eQVzz, for the ground level's tabulated quadrupole moment Q of +751 mb (Stone, IAEA, INDC(NDS)-0833, 2021).", "By Löwdin's projections in the DFT code, Ir's d orbitals hold 8.24 electrons, and dxy + dx²−y² − (dxz + dyz)/2 − dz² is +0.07, with z along the axis of Vzz. These counts move charge from anions to cations, so they compare only between sites with like neighbours, and to about 0.03 electron. A positive imbalance makes Vzz more positive, but uneven p orbitals, which aren't counted, often outweigh it.", "The isomer shift is against Ir metal, from the density at the nucleus by a straight line that is fitted to the measured shifts of 7 sites. So few sites make the known error itself unsure, and five of them are complex ions, which we calculated in salts of our own choice.", "The remaining notes are on the crystal's structure and ground state.", "Another structure of this formula, one built by analogy with a form of La₃Ir₂, in space group R-3, lies 93 meV per atom below the crystal.", "Another structure of this formula, one from the Materials Project in space group I4/mcm, lies 91 meV per atom below the crystal."]}, "run_times": {"this_property": ["r²SCAN single point with electric field gradients (10 atoms, 12×12×12 k-mesh): 3.0 min on 4 vCPUs (Intel Xeon).", "r²SCAN single point with electric field gradients on a coarser k-mesh as a check (10 atoms, 9×9×9 k-mesh): 62 s on 4 vCPUs (Intel Xeon).", "r²SCAN single point (10 atoms, 7×7×7 k-mesh): 16 s on 4 vCPUs (AMD EPYC).", "Together these used 17 vCPU-minutes."]}}